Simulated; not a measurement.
{"formula": "SrLaAuSeS2", "space_group": "Cmcm", "property": "effective masses", "method": {"name": "r²SCAN+rVV10 without spin–orbit coupling or phonons, as the bare bands' conductivity masses, averaged over each edge's carriers at 300 K", "program": "The DFT code and BoltzTraP2 26.3.1", "known_error": "In our tests against HSE06 with spin–orbit coupling, r²SCAN's mean masses were 8% off for the electrons of 12 semiconductors and 13% off for the holes of nine, which were mostly too light."}, "notes": ["A carrier's mass is the harmonic mean over directions.", "The distance to the next band is the least at one k-point, among the states within 0.1 eV of the edge.", "Spin–orbit coupling on its heavy atoms can change the masses markedly.", "The remaining notes are on the crystal's structure and ground state.", "The gap in r²SCAN+rVV10 is typically 20 to 30% too narrow, by our tests."], "values": {"electron_mass_mₑ": 0.37, "electron_masses_by_direction_mₑ": {"along a": 0.33, "along b": 0.39, "along c": 0.42}, "electron_density_of_states_mass_mₑ": 0.36, "effective_density_of_conduction_states_at_300_K_per_cm3": 5.4e+18, "conduction_bottom_at": "Γ", "distance_to_the_next_conduction_band_eV": 0.15, "hole_mass_mₑ": 1.2, "hole_masses_by_direction_mₑ": {"along a": 0.66, "along c": 1.2, "along b": 11}, "hole_density_of_states_mass_mₑ": 2.1, "effective_density_of_valence_states_at_300_K_per_cm3": 7.8e+19, "valence_top_at": "Γ", "distance_to_the_next_valence_band_eV": 0.0}, "structure": {"cell": {"a": 4.129, "b": 13.545, "c": 10.956}, "sites": [["Sr", "4c", 0, 0.2349, 0.25], ["La", "4a", 0, 0, 0], ["Au", "4c", 0, 0.5293, 0.25], ["Se", "4c", 0, 0.9037, 0.25], ["S", "8f", 0, 0.3589, 0.57]], "relaxed_in": "r²SCAN+rVV10", "starting_structure": "a calculated one from the Open Quantum Materials Database"}, "ground_state": {"method": "r²SCAN+rVV10", "program": "dft", "energy_above_hull_meV_per_atom": 104, "magnetic_order": "none"}, "run_times": {"this_property": ["r²SCAN+rVV10 single point with band energies, 6 runs (12 atoms, 48 k-points): from 11 s (bands at 42 k-points) to 21 s (bands at 320 k-points) on 16 vCPUs (AMD EPYC), summing to 86 s.", "BoltzTraP2, band interpolation and Boltzmann transport (12 atoms, 7 bands, 557 irreducible k-points): 12 s on 4 vCPUs (AMD EPYC).", "Together these used 24 vCPU-minutes."]}}